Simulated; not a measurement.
{"formula": "Cu(NO3)2·6H2O", "space_group": "P-1", "property": "relaxed structure and formation energy", "method": {"name": "r²SCAN+rVV10", "program": "dft", "known_error": "On molecular and organic crystals with hydrogen in our tests, none with a Hubbard U, it put 14 formation energies 0.1 eV per atom below their measured enthalpies, and made volumes 5% too small, on average. Its competing phases and elements may have used any of our builds. Put on one zero, their energies agreed within 0.13 meV per atom in nine of ten, but about one magnetic run in fifty ended in another state."}, "notes": ["The hull is built from a list of measured and predicted phases of these elements, in the same method. Most of those were relaxed by a learned potential and then loosely by DFT, which in a few left the potential's cell as it was.", "In our tests the cohesive energies of 22 transition metals missed by 0.4 eV per atom on average, and a compound carries its elements' errors in proportion.", "The formation energy leaves out zero-point energy, which matters with so much hydrogen.", "The cohesive energy is relative to free atoms, and not to free molecules.", "A label such as N1 counts that element's sites, in the structure's order.", "Our list of phases has no other structure of this formula, so none was compared.", "Without a U, the gap in r²SCAN+rVV10 of a compound with moments on an open d shell can be several times too narrow.", "r²SCAN+rVV10 can choose the wrong magnetic order, or give one to a crystal that really has none."], "caution": "Some of these results are doubtful; see the notes after them.", "values": {"formation_energy_eV_per_atom": -0.868, "energy_above_hull_meV_per_atom": 0, "cohesive_energy_eV_per_atom": 3.68, "band_gap_eV": 1.44, "gap_is_direct": true, "least_direct_gap_eV": 1.44, "density_g_per_cm3": 2.22, "volume_Å3_per_atom": 8.21, "magnetic_order": "antiferromagnetic", "kind_of_order_is_decided_in_this_method": false, "net_moment_μB_per_formula_unit": 0.0, "dimensions_of_bonding": 0, "is_polar": false, "nearest_neighbours_Å": {"H–O": 0.97, "N–O": 1.24, "Cu–O": 1.95}, "neighbours": {"N1 and N2": "3 O at 1.24 to 1.27 Å", "H1": "1 O at 0.97 Å, facing 1 O at 2.15 Å (O–H···O 122°)", "H2, H3, H4, H5, H7, H8, H9, H10 and H11": "1 O at 0.97 to 0.99 Å, facing 1 O at 1.75 to 1.91 Å (O–H···O 164 to 177°)", "H6 and H12": "1 O at 0.98 to 0.99 Å, facing 1 O at 1.69 to 1.73 Å (O–H···O 168 to 176°)", "Cu": "6 O (4 at 1.95 to 2.00 and 2 at 2.29 to 2.35 Å) [CuO₆ octahedron, uneven bonds, angles 85 to 98°]", "O1 and O9": "2 H at 0.97 to 0.98 Å (106° apart) and 1 Cu at 2.29 to 2.35 Å", "O2, O3, O4, O5, O6 and O12": "1 N at 1.24 to 1.27 Å", "O7, O8, O10 and O11": "2 H at 0.98 to 0.99 Å (105 to 108° apart) and 1 Cu at 1.95 to 2.00 Å"}, "lowest_mixture_of_other_formulas": [{"formula": "Cu2(NO3)4·5H2O", "space_group": "C2/c", "share_of_atoms": 0.611, "formation_energy_eV_per_atom": -0.741, "structure_is_from": "the Materials Project"}, {"formula": "H2O", "space_group": "R-3", "share_of_atoms": 0.389, "formation_energy_eV_per_atom": -1.067, "structure_is_from": "the Materials Project"}], "energy_above_that_mixture_meV_per_atom": 0}, "measured": ["Measured: density 2.074 g/cm³.", "Measured: formation enthalpy -2110 kJ/mol for Cu(NO3)2(H2O)6 (298.15 K).", "Measured: volume 8.55 Å³/atom (93 K, diffraction)."], "structure": {"cell": {"a": 5.736, "b": 7.517, "c": 10.951, "alpha": 106.63, "beta": 94.93, "gamma": 98.7}, "sites": [["N", "2i", 0.0587, 0.2613, 0.3873], ["N", "2i", 0.2702, 0.0507, 0.1267], ["H", "2i", 0.1117, 0.7089, 0.3959], ["H", "2i", 0.1136, 0.153, 0.8839], ["H", "2i", 0.1192, 0.8793, 0.3422], ["H", "2i", 0.1686, 0.6012, 0.186], ["H", "2i", 0.2157, 0.3969, 0.1247], ["H", "2i", 0.2654, 0.5594, 0.9825], ["H", "2i", 0.3101, 0.6012, 0.643], ["H", "2i", 0.3183, 0.0168, 0.6286], ["H", "2i", 0.3619, 0.6865, 0.897], ["H", "2i", 0.3543, 0.1567, 0.5485], ["H", "2i", 0.3639, 0.0839, 0.8708], ["H", "2i", 0.4351, 0.4538, 0.3622], ["Cu", "2i", 0.3501, 0.3541, 0.7684], ["O", "2i", 0.0519, 0.7462, 0.3236], ["O", "2i", 0.1614, 0.7856, 0.6095], ["O", "2i", 0.1351, 0.4199, 0.3787], ["O", "2i", 0.1276, 0.1592, 0.1243], ["O", "2i", 0.1968, 0.8831, 0.1205], ["O", "2i", 0.1967, 0.1488, 0.3929], ["O", "2i", 0.2605, 0.5673, 0.8932], ["O", "2i", 0.2841, 0.1936, 0.8799], ["O", "2i", 0.2683, 0.5296, 0.13], ["O", "2i", 0.3976, 0.499, 0.6433], ["O", "2i", 0.415, 0.1365, 0.6288], ["O", "2i", 0.5077, 0.8921, 0.8635]], "relaxed_in": "r²SCAN+rVV10", "before_relaxation": {"source": "a calculated one from the Materials Project", "space_group": "P-1", "cell": {"a": 5.899, "b": 7.659, "c": 11.472, "alpha": 106.11, "beta": 96.03, "gamma": 100.26}, "sites": [["N", "2i", 0.0828, 0.2617, 0.3902], ["N", "2i", 0.2931, 0.0526, 0.1272], ["H", "2i", 0.0983, 0.7204, 0.396], ["H", "2i", 0.1067, 0.151, 0.8831], ["H", "2i", 0.1246, 0.8789, 0.3338], ["H", "2i", 0.1954, 0.5997, 0.1899], ["H", "2i", 0.2457, 0.4003, 0.1306], ["H", "2i", 0.2694, 0.5598, 0.984], ["H", "2i", 0.2848, 0.601, 0.6426], ["H", "2i", 0.3037, 0.0146, 0.6269], ["H", "2i", 0.3356, 0.6877, 0.8973], ["H", "2i", 0.3489, 0.1567, 0.5525], ["H", "2i", 0.3528, 0.0856, 0.8678], ["H", "2i", 0.462, 0.4486, 0.3556], ["Cu", "2i", 0.3286, 0.3549, 0.7695], ["O", "2i", 0.0664, 0.7443, 0.3173], ["O", "2i", 0.1312, 0.7753, 0.5951], ["O", "2i", 0.1622, 0.4128, 0.3712], ["O", "2i", 0.1658, 0.1671, 0.1244], ["O", "2i", 0.2035, 0.8876, 0.1211], ["O", "2i", 0.2121, 0.1477, 0.3957], ["O", "2i", 0.2467, 0.5655, 0.8972], ["O", "2i", 0.274, 0.1931, 0.8775], ["O", "2i", 0.2909, 0.5331, 0.1346], ["O", "2i", 0.3718, 0.5032, 0.6482], ["O", "2i", 0.3975, 0.1386, 0.6326], ["O", "2i", 0.4839, 0.8984, 0.8633]]}}, "notes_on_the_results": {"notes": ["DFT reaches this structure both by itself and after a learned potential has taken the relaxation's first steps. No distortion of lower symmetry was looked for, except any that an order of spins or orbitals brings, so the crystal may be unstable against one.", "The lowest orders that were compared lie within 1 meV per magnetic atom of each other, so in this method the crystal would order only below about 10 K, if at all, unless other pairs of spins couple more strongly.", "The strongest bonds, judged by their lengths, form separate CuO₆H₁₂ and NO₃ groups, and the shortest contact between those is H–O at 1.69 Å. That joins two of one kind of part, and not parts of different kinds. Between atoms other than H it is O–O at 2.69 Å.", "The formation energy is relative to N₂ molecules, H₂ molecules, fcc Cu and O₂ molecules.", "The relaxed crystal is itself among the listed phases, one from the Materials Project, and the Materials Project or the COD lists a sample in its space group.", "The magnetic order is undecided, since the lowest states are too close to rank with confidence.", "The band gap is direct, at the zone-boundary point k = (0, 0.5, −0.5). The valence bands are as high at the zone-boundary point k = (0, 0.5, 0), to within 0.01 eV. Here k is in the reciprocal axes of the conventional cell."]}, "run_times": {"relaxation_and_ground_state": ["The learned potential PET-MAD, first guess at the structure, which DFT may not use (54 atoms): 27 s on 4 vCPUs (Intel Xeon).", "r²SCAN+rVV10 single point, 25 runs: from 7 s (54 atoms, 24 k-points, spin-polarised, light settings) to 58 s (108 atoms, 12 k-points, spin-polarised, light settings) on 16 vCPUs, summing to 7.8 min.", "r²SCAN+rVV10 relaxation, 4 runs (54 atoms, spin-polarised): from 20 s (18 k-points, 8 steps) to 2.5 min (105 k-points, 2 steps) on 16 vCPUs, summing to 3.9 min.", "r²SCAN+rVV10 single point with band energies, 2 runs (54 atoms, 105 k-points, spin-polarised): 2.1 min (bands at 111 k-points) and 2.9 min (bands at 59 k-points) on 16 vCPUs.", "Together these used 4.5 vCPU-hours."]}}